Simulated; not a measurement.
{"formula": "BaGeSi", "space_group": "P2_13", "property": "refractive index and optical absorption", "method": {"name": "r²SCAN by independent particles, moved to HSE06's gap, without excitons, local fields, phonons or spin–orbit coupling", "program": "dft", "known_error": "In our tests on 54 crystals with direct gaps over 1.2 eV, it missed the refractive index measured below the gap by 3% on average, while Abbe numbers were about a quarter too high, and absorption near the edge was often only half the measured."}, "notes": ["Coordinates of k are in the reciprocal axes of the conventional cell."], "caution": "Some of these results are doubtful; see the notes after them.", "structure": {"cell": {"a": 6.841}, "sites": [["Ba", "4a", 0.1216, 0.1216, 0.1216], ["Ge", "4a", 0.421, 0.421, 0.421], ["Si", "4a", 0.8277, 0.8277, 0.8277]], "relaxed_in": "r²SCAN", "starting_structure": "a calculated one from the Materials Project"}, "values": {"refractive_index_at_long_wavelengths": 4.82, "electronic_permittivity": 23.2, "refractive_index_at_589_nm": 4.55, "abbe_number": null, "onset_of_direct_absorption_at_1_per_μm_eV": 0.52, "onset_above_band_gap_eV": 0.09, "onset_of_direct_absorption_at_10_per_μm_eV": 1.21, "direct_absorption_at_589_nm_per_μm": 66, "efficiency_of_an_ideal_solar_cell_0.5_μm_thick_by_direct_absorption_percent": 10.7}, "ground_state": {"method": "r²SCAN", "program": "dft", "energy_above_hull_meV_per_atom": 46, "magnetic_order": "none"}, "notes_on_the_results": {"notes": ["Every transition is moved up by 0.15 eV, which makes the least direct gap 0.45 eV, as in HSE06. That is also its band gap, to within 0.02 eV.", "The transition across r²SCAN's least direct gap, at a point near k = (0.28, 0, 0), is weak: its Kane energy 2|p|²/m is 0.15 eV, as a mean over polarisations. The first transition at that point whose mean Kane energy is 1 eV or more lies 0.65 eV higher.", "Up to 7 eV, the mean ε₂, smoothed by 0.1 eV, has peaks of 36 at 1.4 eV, 27 at 2.3 eV and 14 at 4.1 eV.", "Light of 589 nm lies above the direct gap, so the index there is the real part of a complex one, which we haven't tested and which can change fast with the wavelength. The index doesn't rise from 656 nm to 486, where it is 4.77 and 3.03, so it has no Abbe number.", "Sunlight (AM1.5G) offers 66.8 mA/cm² above the band gap of 0.43 eV, of which a film 500 nm thick on a mirror, with no reflection at its front, absorbs 64.2. With only the radiative loss of a perfect absorber with that gap, a film's efficiency would be 10.7%.", "The onsets share the error of HSE06's gap. In our tests on 27 semiconductors to which it gave under 1 eV, HSE06 missed the measured gap by 0.2 eV on average.", "The remaining notes are on the crystal's structure and ground state.", "In r²SCAN, a gap as narrow as this crystal's is often half the real one, or less."]}, "run_times": {"this_property": ["HSE06 single point with band energies, 3 runs (12 atoms, 54 k-points): from 26 s (bands at 4 k-points) to 33 s (bands at 6 k-points) on 16 vCPUs (AMD EPYC), summing to 89 s.", "r²SCAN single point with independent-particle optics (12 atoms, 5×5×5 k-mesh, 134 bands, k·p interpolation between the k-points): 44 s on 4 vCPUs (Intel Xeon).", "r²SCAN single point with independent-particle optics (12 atoms, 5×5×5 k-mesh, 1 k-point for the optics, 36 empty bands): 16 s on 4 vCPUs (AMD EPYC).", "Together these used 28 vCPU-minutes."]}}